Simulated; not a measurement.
{"formula": "CuInO2", "space_group": "P6_3/mmc", "property": "point defect", "of": {"defect": "Cl on O's site"}, "method": {"name": "HSE06 supercell at one k-point, with the atoms held where r²SCAN left them after a search in PBEsol, and corrected for its size", "program": "VASP 6.6.1, with our DFT code for the band gap and the permittivities, and pydefect 0.10.1 for the correction"}, "notes": ["Charges from +1 to −1 were calculated, in a supercell of 72 atoms whose images lie 9.9 Å apart. There, at one mean-value k-point, away from Γ, VASP relaxed eleven defect structures with PBEsol, and then, with r²SCAN, the best at each charge that the defect held. A relaxation stops, often at its first step in the second functional, once it is predicted to gain under 4 meV more in the first or 8 meV in the second, and that gain is counted. One that runs out of steps may have up to 50 meV left. The size correction (after Kumagai and Oba) uses a static permittivity of 6.7 to 9.0 by axis.", "Only the nearest neighbours are listed, so longer bonds may be left out.", "A shallow level's depth isn't the hybrid's own, since the model takes its mass and permittivity from the study in r²SCAN.", "The remaining notes are on the crystal's structure and ground state.", "r²SCAN binds monovalent Cu in oxides too weakly against divalent Cu and the metal, by about 0.1 eV for each Cu atom in our test against measurement. So it makes Cu₂O unstable against CuO and Cu, though the real one is stable.", "r²SCAN puts Cu's and Ag's filled d levels too high, so such a compound's gap is typically 0.8 to 1.5 eV too narrow, and can close."], "caution": "Some of these results are doubtful; see the notes after them.", "values": {"host_band_gap_eV": 1.68, "stable_charges": [1, 0], "transition_levels": [{"charges": "+1/0", "above_valence_band_eV": 1.58, "below_conduction_band_eV": 0.1, "kind": "shallow donor"}]}, "structure": {"cell": {"a": 3.307, "c": 11.545}, "sites": [["Cu", "2c", "1/3", "2/3", 0.25], ["In", "2a", 0, 0, 0], ["O", "4f", "1/3", "2/3", 0.0916]], "relaxed_in": "r²SCAN", "starting_structure": "a calculated one from the Open Quantum Materials Database"}, "ground_state": {"method": "r²SCAN", "program": "our DFT code", "energy_above_hull_meV_per_atom": 21, "magnetic_order": "none"}, "notes_on_the_results": {"notes": ["VASP then ran HSE06 on two of the defect's structures and on the perfect cell, with the atoms held. Those are the states that were stable in r²SCAN or might become so, and the hybrid hasn't tested any other charge. The valence-band top is the perfect cell's highest level, moved by r²SCAN's step from its k-point to the true top, and the gap of 1.7 eV is HSE06's by our DFT code.", "As the Fermi level rises through the gap, the defect's charge goes from +1 to 0. (+1/0) is shallow: no deeper state of its electron was found, and a hydrogen-like model with a calculated band mass of 0.5 free-electron masses binds it by roughly 0.1 eV. No negative state was found to be stable in the gap.", "Counting from the valence-band top, the study from r²SCAN's energies, in the same gap, has (+1/0) shallow, about 0.1 eV from the conduction-band bottom by a hydrogen-like model.", "At a charge of +1, it has 1 Cu at 2.20 Å and 3 In at 2.62 to 2.74 Å, where O had 1 Cu at 1.83 Å and 3 In at 2.18 Å, and lies 0.7 Å off the site, and one Cu atom has moved 1.3 Å off its site.", "At a charge of −1 the extra electrons spread widely from each of the search's usual starting structures that settled in PBEsol, whose conduction band lies too low. So four distorted starting structures were relaxed again at a k-point where that band lies 1.09 eV higher. None gave a settled structure with those electrons localised in the gap. A DX centre isn't ruled out."], "on_the_method": {"known_error": "Twenty donors' levels were 0.13 eV from measured ones on average, but the eight deeper than 0.1 eV were 0.3 off and the worst 1.2."}}, "run_times": {"this_property": ["Our DFT code, r²SCAN single point (8 atoms, 98 k-points): 5 s on 4 vCPUs (AMD EPYC).", "Our DFT code, HSE06 single point with band energies (8 atoms, 192 k-points, bands at 2 k-points): 37 s on 16 vCPUs (AMD EPYC).", "Our DFT code, r²SCAN single point with band energies (8 atoms, 243 k-points, bands at 4 k-points): 5 s on 4 vCPUs (AMD EPYC).", "Our DFT code, r²SCAN DFPT Γ-point phonons, permittivity and Born charges with their ground state (8 atoms, 300 k-points, further k-points of its own for the field's response): 36 s on 16 vCPUs (AMD EPYC).", "pydefect, finite-size charge corrections, 10 runs: 2 to 3 s each on 4 vCPUs, summing to 22 s.", "Its runs, timed or not, include those on the perfect crystal, and the semilocal search for the defect's structures."]}}